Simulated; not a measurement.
{"formula": "Mn5Ge3", "space_group": "C2/c", "property": "relaxed structure and formation energy", "method": {"name": "r²SCAN", "program": "dft", "known_error": "On magnetic metals in our tests, it missed measured formation enthalpies by 0.08 eV per atom and volumes by 2% on average. Its competing phases and elements may have used any of our builds. Put on one zero, their energies agreed within 0.13 meV per atom in nine of ten, but about one magnetic run in fifty ended in another state."}, "notes": ["The hull is built from a list of measured and predicted phases of these elements, in the same method. Most of those were relaxed by a learned potential and then loosely by DFT, which in a few left the potential's cell as it was.", "In our tests the cohesive energies of 22 transition metals missed by 0.4 eV per atom on average, and a compound carries its elements' errors in proportion.", "The states at the Fermi level are averaged over about 0.1 eV.", "A label such as Mn1 counts that element's sites, in the structure's order.", "The formation energy is relative to antiferromagnetic δ-Mn (lower in r²SCAN than its usual form) and diamond Ge.", "r²SCAN can give a metal moments that are too large, or that the real one lacks, and can choose the wrong order.", "r²SCAN's large moments on Mn made several metals' volumes over 5% too large in our tests."], "structure": {"cell": {"a": 11.656, "b": 7.488, "c": 6.652, "beta": 124.32}, "sites": [["Mn", "4c", 0.25, 0.25, 0], ["Mn", "8f", 0.0853, 0.1913, 0.1628], ["Mn", "8f", 0.1284, 0.4273, 0.5332], ["Ge", "4e", 0, 0.6779, 0.25], ["Ge", "8f", 0.1827, 0.086, 0.5901]], "relaxed_in": "r²SCAN", "before_relaxation": {"source": "a guess, made by putting other elements into another crystal's structure, and relaxing or resizing it with learned potentials", "space_group": "C2/c", "cell": {"a": 11.586, "b": 7.271, "c": 6.776, "beta": 121.61}, "sites": [["Mn", "4c", 0.25, 0.25, 0], ["Mn", "8f", 0.0827, 0.2101, 0.1613], ["Mn", "8f", 0.1432, 0.427, 0.5568], ["Ge", "4e", 0, 0.6549, 0.25], ["Ge", "8f", 0.1761, 0.0828, 0.5803]]}}, "values": {"formation_energy_eV_per_atom": -0.13, "energy_above_hull_meV_per_atom": 63, "cohesive_energy_eV_per_atom": 3.6, "band_gap_eV": 0.0, "states_at_fermi_level_per_eV_per_atom": 0.58, "unenhanced_sommerfeld_coefficient_mJ_per_K2_per_mol_of_atoms": 1.38, "density_g_per_cm3": 6.82, "volume_Å3_per_atom": 14.98, "magnetic_order": "ferromagnetic", "kind_of_order_is_decided_in_this_method": true, "net_moment_μB_per_formula_unit": 16.81, "dimensions_of_bonding": 3, "is_polar": false, "nearest_neighbours_Å": {"Mn–Ge": 2.47}, "neighbours": {"Mn1": "6 Ge (2 at 2.47, 2 at 2.67 and 2 at 2.80 Å) and 6 Mn (2 at 2.72, 2 at 2.87 and 2 at 2.91 Å)", "Mn2": "5 Ge at 2.52 to 2.79 Å and 6 Mn at 2.71 to 3.11 Å", "Mn3": "5 Ge at 2.48 to 2.75 Å and 7 Mn at 2.71 to 3.11 Å", "Ge1": "8 Mn at 2.47 to 2.72 Å", "Ge2": "9 Mn at 2.51 to 2.80 Å"}, "shortest_distances_of_other_pairs_Å": {"Ge–Ge": 3.37}, "lowest_mixture_of_other_formulas": [{"formula": "Mn2Ge", "space_group": "Pnma", "share_of_atoms": 0.525, "formation_energy_eV_per_atom": -0.168, "structure_is_by_analogy": true}, {"formula": "Mn11Ge8", "space_group": "Pnma", "share_of_atoms": 0.475, "formation_energy_eV_per_atom": -0.152, "structure_is_from": "the Materials Project"}], "energy_above_that_mixture_meV_per_atom": 31}, "measured": ["Measured on Mn5Ge3 (P63/mcm): band gap 0 eV (metallic, no gap).", "Measured on Mn5Ge3 (P63/mcm): net moment 1.62 μB/atom (on a bulk sample).", "Measured on MnGe0.6 (alloy, P63/mcm): saturation moment per atom 1.762 μB (2 K, magnetization isotherm).", "Measured on Mn5Ge3 (Mn5Si3 type, P63/mcm): saturation moment per atom 1.56 μB."], "notes_on_the_results": {"notes": ["DFT reaches this structure both by itself and after a learned potential has taken the relaxation's first steps. No distortion of lower symmetry was looked for, except any that an order of spins or orbitals brings, so the crystal may be unstable against one.", "The crystal lies 63 meV per atom above another structure of this formula, one from the Materials Project in space group P6_3/mcm. That structure has a formation energy of −0.193 eV per atom and 14.0 Å³ per atom, and is listed with 16 atoms in its primitive cell. On its own mesh of k-points, that structure's gap is zero in r²SCAN. The Materials Project or the COD lists a sample in that space group."]}, "run_times": {"relaxation_and_ground_state": ["The learned potential PET-OMat, first guess at the structure, which DFT may not use (16 atoms): 9 s on 4 vCPUs (AMD EPYC).", "r²SCAN single point, 2 runs (16 atoms, 48 k-points, spin-polarised): 23 to 30 s each on 4 vCPUs (AMD EPYC).", "r²SCAN single point, 22 runs (spin-polarised): from 12 s (32 atoms, 24 k-points) to 63 s (32 atoms, 192 k-points) on 16 vCPUs (AMD EPYC), summing to 10 min.", "r²SCAN relaxation, 7 runs (spin-polarised): from 26 s (16 atoms, 4×4×4 k-mesh, 7 steps) to 2.4 min (64 atoms, 48 k-points, 7 steps) on 16 vCPUs (AMD EPYC), summing to 8.8 min.", "r²SCAN single point with band energies (16 atoms, 384 k-points, bands at 282 k-points, spin-polarised): 77 s on 16 vCPUs (AMD EPYC).", "Together these used 5.4 vCPU-hours."]}}